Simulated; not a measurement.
{"formula": "ScCrI6", "space_group": "P-31m", "property": "band gap", "method": {"name": "HSE06, without phonons or spin–orbit coupling, but for the values that name the coupling", "program": "dft", "known_error": "In our tests on 44 magnetic insulators of 3d metals, HSE06 missed the measured gap, mostly an edge of absorption, by 0.7 eV on average, and was usually too wide."}, "notes": ["Whether the gap is direct is judged in the zone of the magnetic cell, which is twice as large as the crystal's primitive cell and folds its bands.", "That is with the moments along c, and is only an estimate, since a magnet's band edges may be other states in the two methods.", "The remaining notes are on the crystal's structure and ground state.", "r²SCAN+U+rVV10 can choose the wrong magnetic order, or give one to a crystal that really has none."], "values": {"band_gap_eV": 1.91, "gap_type": "indirect", "least_direct_gap_eV": 1.96, "band_gap_with_spin_orbit_eV": 1.72, "sizes_of_the_largest_moments_within_atomic_spheres_μB": {"Cr": 3.18}}, "structure": {"cell": {"a": 7.124, "c": 6.798}, "sites": [["Sc", "1a", 0, 0, 0], ["Cr", "1b", 0, 0, 0.5], ["I", "6k", 0.3145, 0, 0.2625]], "relaxed_in": "r²SCAN+U+rVV10 (U = 1 eV on Cr)", "starting_structure": "a calculated one from the Alexandria database"}, "ground_state": {"method": "r²SCAN+U+rVV10", "program": "dft", "energy_above_hull_meV_per_atom": 40, "band_gap_eV": 1.18, "band_gap_with_spin_orbit_eV": 1.0, "magnetic_order": "antiferromagnetic"}, "notes_on_the_results": {"notes": ["The gap with spin–orbit coupling is HSE06's, less the 0.19 eV that the coupling takes from the gap in r²SCAN+U+rVV10 on this structure.", "The remaining notes are on the crystal's structure and ground state.", "The crystal's relaxation began in space group C2/m with 8 atoms in the primitive cell, and ended within 0.03 Å of the higher symmetry of space group P-31m."]}, "run_times": {"this_property": ["HSE06 single point with band energies (16 atoms, 18 k-points, bands at 6 k-points, spin-polarised): 1.9 min on 32 vCPUs (Intel Xeon)."]}}